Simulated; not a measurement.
{"film": "amorphous InGaZnO₄ of low density (5.53 g/cm³)", "defect": "one H in an oxygen vacancy", "series": "Single H atoms in oxygen vacancies in amorphous InGaZnO₄ of low density (5.53 g/cm³), from site to site", "method": "Plane-wave PAW DFT in our DFT code, at the one k-point (¼, ¼, ¼) and at the film's own fixed lattice. r²SCAN found the structures, with the middle of a smooth cutoff at 330 eV in the searches and then at 540 eV. HSE06, DD-PBE0 and HISS are single points at those structures, at 510 eV. DD-PBE0 has 1/ε∞ = 0.292 of exact exchange, by the film's calculated ε∞, and HISS is a double range-separated hybrid. An even number of electrons was relaxed without spin, and then tested for a lower magnetic state in r²SCAN, but in the hybrids only at saddles with a narrow gap. \"HSE06, relaxed\" is no single point, but has each structure converged again in HSE06. At each charge DFT relaxed starting structures about the site, and for a full shell that stayed there a learned potential proposed more. The lowest form at the site was taken, which needn't be the lowest in the cell. Where hops were searched, it then settled, step by step, into any lower minimum that it reaches with its electrons kept, either over less than 0.2 eV or, if that minimum is no hop away, by a way no higher than its lowest hop. Values are for the settled form unless they say otherwise. Only forms with the H on metal were searched, and a hydroxyl beside trapped electrons may lie lower. Further electrons count as the defect's if a metal within 4.2 Å of the H has a good share of them, so their trap may be a new bond beside it. Some starts at −1 moved metals or an O by 1 to 3 Å to make room for one, and how fast such a form arises is unknown. The learned potential followed up only the first round of those starts, and only where that gave a new or lower form. A formation energy has the Fermi level at the conduction edge, counts O from ½O₂ and H from ½H₂ at rest, and has Kumagai and Oba's correction for a charge's images. A level (q/q′) is the Fermi level at which those charges tie. Levels are counted from the same method's conduction edge in the perfect cell, with its atoms at rest, so a negative one is in the gap and a positive one in the band. That edge is at Γ, from a 2×2×2 mesh. Electrons that spread over more than a quarter of the atoms are the band's, and give no value. Atoms' shares and charges, lengths and harmonic wavenumbers are r²SCAN's. A free energy adds the ideal gas and three modes for each atom that comes or goes, and no other change in the film's vibrations or edges. To see whether the glass itself had relaxed, each full shell's form was undone, with any missing O put back in the best of up to 25 holes. A form one hop away wasn't, and may include such a gain. It's the end of one of the lowest few hops, and others may end lower. In, Ga and Zn count as bonded to O within 2.65, 2.35 and 2.5 Å, and to H within 2.45, 2.2 and 2.25. A bond to O is broken or made if it passes that by 0.15 Å on both sides. Coordinates are in Å from the O, the vacant site, the H or the middle of two H.", "film's_making": "The film is modelled by 8 cubic, periodic and stoichiometric cells of 168 atoms, with no surface and no hydrogen of their own. A learned potential cooled each from a melt, at 10 K/ps from 1,900 to 700 K, in a swollen box that it then released, which left it less dense, with wider voids. r²SCAN relaxed the cells to zero pressure, though a cube keeps a shear stress of about 1 GPa, and aged them: it put a vacancy (neutral, and +2) or a proton at each O, or a hydride beside each metal atom, relaxed, undid that and relaxed again, and kept any form that was over 0.04 eV lower with no O–O or metal–metal bond. A wider search can still find lower ones. A sputtered or ALD film isn't made so, and its structure may differ.", "known_errors": "At 34 sites r²SCAN's search was repeated with twice the effort and another seed. Of their 60 forms, 49 kept their energy within 0.05 eV. Seven came out lower, by up to 0.4 eV (about 30% of r²SCAN's gap), and four higher, by up to 0.75. Forms in five compositions were relaxed again in cells eight times as large, in r²SCAN at the lower cutoff and with no new search. Some bare vacancies then gave their electrons to the band, and fell by 0.4 to 1.5 eV (30% of r²SCAN's gap or more), so the small cell can hold forms that a film wouldn't. They were all three neutral ones whose filled level lay within 0.3 eV of the conduction edge, three of 13 from there to 0.7, and seven of nine at +1 within 0.6, but none of 13 deeper forms. With electrons kept at the defect, 39 levels moved by 0.05 eV (root mean square; 4% of that gap), and 81 formation energies by 0.06, but 20 others, in which more than five atoms move over 0.5 Å, by 0.18 (15%). At the same structures, 16 r²SCAN levels differed in VASP by 0.04 eV, and 40 formation energies by 0.07 (root mean squares; 3 and 5% of the gap). From each method's conduction edge, 29 levels lay on average 0.57 eV higher in r²SCAN than in the RPA with G₀W₀'s edge, and 0.40 higher in HSE06 (19 and 14% of G₀W₀'s gap). DD-PBE0's and HISS's differed from the RPA's by 2 and 5% of it (root mean squares), though their gaps are 17% wider. Those tests were made before starts that rearrange the film were added at −1. With about twice the starts, that form's energy then stayed within 0.05 eV at 11 of 16 sites, fell at two, by up to 0.7 eV (about half of r²SCAN's gap), and rose at three, by up to 0.5. In cells eight times as large, 20 forms with two electrons trapped beside one H were relaxed again too. Five of the nine whose filled level lay over r²SCAN's conduction edge or within 0.3 eV of it gave them to the band, but none of 11 deeper ones. With their electrons kept, their levels moved by 0.05 eV (root mean square; 3% of r²SCAN's gap). ", "lab_check": "We found no measured thermodynamic level or formation energy of this defect in an amorphous film, so those and their trends with composition are unchecked. In crystalline ZnO, r²SCAN makes H on an O site a shallow donor, as is observed. Five of hydrogen's harmonic wavenumbers in crystalline ZnO and In₂O₃ were 5.3% from measured ones in r²SCAN (root mean square, with the stretches' anharmonicity taken out), which just misses our bar of 5%. This defect's two were 8% low and 5% high. HSE06's gap of amorphous InGaZnO₄ is 21% under measured ones, and DD-PBE0's and HISS's are 8 to 9% over.", "cell": {"atoms": "In24 Ga24 Zn24 O96", "side_Å": 13.19, "film's_density_g/cm³": 5.53}, "site": "cell 8, site 85 (In2Zn), an O that was chosen at random, apart from its cell's others", "that_O_in_the_perfect_film": {"its_metals_(and_how_many_O_each_has)": "Zn at 1.96 Å (4 O), In at 2.05 Å (6 O), In at 2.07 Å (6 O)", "Bader_charge_e": -1.26, "electron's_potential_energy_over_the_mean_at_O_eV": 0.57, "atoms_within_3.5_Å_xyz": "O 0.00 0.00 0.00; Zn 1.91 0.44 0.05; In -0.67 -1.93 -0.07; In -0.76 1.71 -0.90; O 1.37 2.31 -0.33; O 1.11 -2.61 0.98; O -0.13 1.10 -2.81; O -2.62 -1.53 0.91; O -2.17 -1.44 -1.91; O 2.71 0.19 1.85; O -2.06 2.50 1.05"}, "cell's_gap_eV": {"r²SCAN": 1.25, "HSE06": 2.37, "DD-PBE0": 3.49, "HISS": 3.29, "HSE06, relaxed": 2.42}, "calculated_static_permittivity_in_the_correction": 11.0, "charges": [{"charge": "+1", "starting_structures": "24", "hydrogen_is": "H on metal", "hydrogen": [{"nearest_O_Å": 2.852, "its_metals": "In at 1.91 Å (5 O), In at 1.96 Å (5 O)", "Bader_charge_e": -0.44}], "from_the_chosen_site_Å": 0.43, "film's_change": {"furthest_move": "Zn by 0.77 Å", "move_over_0.5_Å": "1 Zn"}, "atoms_within_3.5_Å_xyz": "H 0.00 0.00 0.00; In -0.37 1.70 -0.79; In -0.30 -1.93 -0.03; O -2.19 -1.54 0.99; O 1.77 2.24 -0.23; O 0.30 1.05 -2.66; O -1.75 -1.45 -1.81; O 1.54 -2.44 0.95; Zn 2.98 0.85 0.22; O -1.60 2.47 1.11; O -2.69 1.33 -1.11; Zn -1.03 -0.19 -3.21; O -1.39 0.42 3.14", "H's_wavenumbers_cm⁻¹": [1364, 750, 608], "formation_energy_eV": {"r²SCAN": 3.02, "HSE06": 3.1, "DD-PBE0": 3.61, "HISS": 3.74, "HSE06, relaxed": 3.14}, "of_which_the_images'_correction_in_r²SCAN_eV": 0.13, "to_add_for_a_free_energy_eV": {"for its H, against 0.05 bar of H₂": {"100 °C": 0.28, "250 °C": 0.4}, "note": "Those two gases can't be in equilibrium together. In H₂, water sets a far lower potential for O, which wasn't calculated."}}, {"charge": "0", "starting_structures": "11, of which 9 gave electrons to the conduction band", "hydrogen_is": "H on metal", "hydrogen": [{"nearest_O_Å": 2.561, "its_metals": "Zn at 1.75 Å (3 O), Zn at 1.77 Å (3 O)", "Bader_charge_e": -0.45}], "trapped_electrons": {"of_the_highest_filled_level": "In with 5 O has 24% (and gains 0.37 e), In with 5 O has 14% (and gains 0.24 e)", "closest_of_those_metals": "In–In at 3.71 Å, against 3.73 in the perfect film"}, "from_the_chosen_site_Å": 2.07, "film's_change": {"furthest_move": "O by 0.76 Å", "move_over_0.5_Å": "1 O and 2 Zn"}, "trapped_electrons'_Kohn–Sham_level_eV": {"r²SCAN": -0.22, "HSE06": -0.7, "DD-PBE0": -1.63, "HISS": -1.15}, "formation_energy_eV": {"r²SCAN": 4.7, "HSE06": 4.7, "DD-PBE0": 4.79, "HISS": 5.18}}, {"charge": "−1", "starting_structures": "109, of which 54 gave electrons to the conduction band and 8 trapped their charge elsewhere in the film", "hydrogen_is": "H on metal", "hydrogen": [{"nearest_O_Å": 2.551, "its_metals": "In at 1.99 Å (4 O), In at 2.07 Å (5 O)", "Bader_charge_e": -0.51}], "trapped_electrons": {"of_the_highest_filled_level": "In with 3 O has 26% (and gains 0.83 e), In with 5 O has 13% (and gains 0.37 e)", "closest_of_those_metals": "In–In at 3.18 Å, against 3.73 in the perfect film"}, "from_the_chosen_site_Å": 2.63, "film's_change": {"furthest_move": "Zn by 1.59 Å", "move_over_0.5_Å": "6 Zn, 5 O and 2 In", "bonds_broken": "2 In–O and 4 Zn–O", "bonds_made": "1 In–O and 3 Zn–O"}, "atoms_within_3.5_Å_xyz": "H 0.00 0.00 0.00; In 1.54 -0.08 1.26; In -1.61 0.73 1.09; O -0.07 0.27 2.54; Zn 1.02 2.13 -1.06; O -0.58 2.60 -0.04; In -0.41 -0.38 -2.77; O -2.20 -1.35 1.13; O 2.31 1.63 0.27; O 2.50 -1.37 -0.07; O 1.54 0.62 -2.33; O -2.69 0.99 -0.72; Zn 1.31 -2.80 -0.18; O 0.61 -2.63 1.63", "H's_wavenumbers_cm⁻¹": [1080, 955, 715], "trapped_electrons'_Kohn–Sham_level_eV": {"r²SCAN": -0.83, "HSE06": -1.45, "DD-PBE0": -2.42, "HISS": -1.98, "HSE06, relaxed": -1.45}, "formation_energy_eV": {"r²SCAN": 4.21, "HSE06": 3.68, "DD-PBE0": 3.24, "HISS": 3.52, "HSE06, relaxed": 3.65}, "of_which_the_images'_correction_in_r²SCAN_eV": 0.03, "to_add_for_a_free_energy_eV": {"note": "Those two gases can't be in equilibrium together. In H₂, water sets a far lower potential for O, which wasn't calculated."}}], "level_(+1/−1)_from_the_conduction_edge_eV": {"r²SCAN": 0.6, "HSE06": 0.29, "DD-PBE0": -0.18, "HISS": -0.11, "HSE06, relaxed": 0.26}, "stable_charge_at_the_conduction_edge,_before_any_hop": {"r²SCAN": "+1", "HSE06": "+1", "DD-PBE0": "−1", "HISS": "−1", "HSE06, relaxed": "+1"}, "those_methods_agree_on_it": false, "formation_energy_of_this_site's_vacancy_with_no_H,_before_any_settling_elsewhere,_by_charge_eV": {"+2": {"r²SCAN": 3.9, "HSE06": 4.18, "DD-PBE0": 5.18, "HISS": 5.28, "HSE06, relaxed": 4.23}, "0": {"r²SCAN": 3.45, "HSE06": 3.21, "DD-PBE0": 3.3, "HISS": 3.64, "HSE06, relaxed": 3.21}}, "energy_of_filling_it_from_H₂,_for_each_H,_with_electrons_at_the_conduction_edge_eV": {"from charge 0 to +1": {"r²SCAN": -0.44, "HSE06": -0.11, "DD-PBE0": 0.3, "HISS": 0.1, "HSE06, relaxed": -0.07}, "from charge +2 to +1": {"r²SCAN": -0.88, "HSE06": -1.07, "DD-PBE0": -1.57, "HISS": -1.54, "HSE06, relaxed": -1.09}}, "notes": ["At charge 0, in r²SCAN and relaxed HSE06, the highest filled level lies over the conduction edge or within 0.6 eV of it, so in a larger cell the band may take its electrons.", "At charge 0, relaxing in HSE06 led to another structure, with a move of 1.8 Å, so that has no value."], "note_on_the_runs": "A run of rough relaxations has up to four, with the time of all and the steps of the longest.", "run_times": ["rough r²SCAN relaxations of a search, in our DFT code, 12 runs (168 atoms): 42 to 351 s each on 8 vCPUs (AMD EPYC).", "relaxations with a learned potential, and not DFT, 2 runs (168 atoms): 5 to 9 s each on one shared H100.", "rough r²SCAN relaxations of a search, in our DFT code, 63 runs (168 atoms): 92 to 4,204 s each on 4 vCPUs (AMD EPYC, AMD EPYC 9755, Intel Xeon).", "r²SCAN relaxation and single point, in our DFT code, 6 runs (168 atoms): 220 to 569 s each on 8 vCPUs (AMD EPYC, AMD EPYC 9755, Intel Xeon).", "single points in HSE06, DD-PBE0, HISS, with the search for lower states, in our DFT code, 3 runs (168 atoms): 39 to 106 s each on one H100.", "HSE06 relaxation and single point, in our DFT code, 3 runs (168 atoms): 23 to 99 s each on one H100.", "single points in HSE06, DD-PBE0, HISS, with the search for lower states, in our DFT code, 2 runs (168 atoms): 68 to 87 s each on one H200.", "HSE06 relaxation and single point, in our DFT code, 2 runs (168 atoms): 22 to 33 s each on one H200.", "r²SCAN force constants by finite differences, in our DFT code, 3 runs (168 atoms): 226 to 309 s each on 8 vCPUs (AMD EPYC, AMD EPYC 9755).", "the molecule O₂ in each method, in our DFT code (2 atoms): 229 s on 8 vCPUs (AMD EPYC).", "the molecule H₂ in each method, in our DFT code (2 atoms): 53 s on one H200.", "single points in r²SCAN, HSE06, DD-PBE0, HISS, with the search for lower states, in our DFT code (168 atoms): 132 s on one H200.", "single points in HSE06, with the search for lower states, in our DFT code (168 atoms): 52 s on one H200."]}